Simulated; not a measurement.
{"formula": "C6H5Cu2N5", "space_group": "P2_1/c", "property": "point defect", "of": {"defect": "N vacancy", "site": ["N", "4e", 0.3568, 0.6671, 0.8827]}, "method": {"name": "r²SCAN+rVV10 supercell at one k-point, searched from several starting structures in PBEsol, corrected for its size, and set against HSE06's band edges", "program": "VASP 6.6.1, with our DFT code for the band edges and the permittivity, and pydefect 0.10.1 for the correction", "known_error": "Seven anion vacancies' levels were 0.6 eV from measured ones on average; formation energies were 0.5 eV off for Schottky and Frenkel pairs, nearly all in halides, and a like calculation of neutral oxygen vacancies was 0.8 eV off."}, "notes": ["The remaining notes are on the crystal's structure and ground state.", "The gap in r²SCAN+rVV10 is typically 20 to 30% too narrow, by our tests."], "caution": "Some of these results are doubtful; see the notes after them.", "structure": {"cell": {"a": 7.113, "b": 14.735, "c": 7.484, "beta": 92.36}, "sites": [["Cu", "4e", 0.0194, 0.0655, 0.0911], ["Cu", "4e", 0.4738, 0.0586, 0.6077], ["C", "4e", 0.0729, 0.7432, 0.9536], ["C", "4e", 0.1616, 0.0416, 0.8727], ["C", "4e", 0.1812, 0.6637, 0.935], ["C", "4e", 0.3242, 0.6731, 0.3616], ["C", "4e", 0.3388, 0.0466, 0.372], ["C", "4e", 0.4298, 0.7493, 0.8457], ["N", "4e", 0.1051, 0.239, 0.4923], ["N", "4e", 0.1456, 0.6749, 0.4137], ["N", "4e", 0.2089, 0.068, 0.2793], ["N", "4e", 0.2876, 0.0591, 0.7822], ["N", "4e", 0.3568, 0.6671, 0.8827], ["H", "4e", 0.1224, 0.5977, 0.9645], ["H", "4e", 0.1507, 0.1802, 0.4384], ["H", "4e", 0.1654, 0.2025, 0.9527], ["H", "4e", 0.382, 0.607, 0.3317], ["H", "4e", 0.4262, 0.2484, 0.1958]], "relaxed_in": "r²SCAN+rVV10", "starting_structure": "a measured one from the Crystallography Open Database"}, "values": {"host_band_gap_eV": 3.0, "stable_charges": [0, -1], "further_charges_may_be_stable": true, "transition_levels": [{"charges": "0/-1", "above_valence_band_eV": 2.17, "below_conduction_band_eV": 0.83}], "formation_energy_with_fermi_level_at_valence_band_top_eV": {"0": 1.36, "-1": 3.53}, "formation_energy_with_fermi_level_in_mid_gap_eV": 1.36, "growth_for_these_energies": {"chemical_potentials_from_elements_at_0_K_eV": {"N": -0.14}, "in_equilibrium_with": ["the phases into which the crystal would decompose, in its place", "elemental C", "solid C₃H₆N₆", "solid NH₃ from the Materials Project"]}, "opposite_growth": {"chemical_potentials_from_elements_at_0_K_eV": {"N": 0.0}, "in_equilibrium_with": ["the phases into which the crystal would decompose, in its place", "elemental C", "solid C₃H₆N₆"], "adds_to_formation_energy_eV": 0.14}, "unpaired_electrons": {"0": 1, "-1": 0}, "capture_of_a_carrier": {"charge_before": -1, "captures": "hole", "zero_phonon_line_eV": 2.17, "relaxation_energy_eV": 0.44, "mean_phonon_energy_meV": 113, "huang_rhys_factor": null, "classical_barrier_to_nonradiative_capture_eV": 1.68, "emission_peak_if_radiative_eV": 1.73, "emission_width_at_300_K_eV": 0.53}}, "ground_state": {"method": "r²SCAN+rVV10", "program": "our DFT code", "energy_above_hull_meV_per_atom": 219, "magnetic_order": "none"}, "notes_on_the_results": {"notes": ["Charges from +3 to −1 were calculated, in a supercell of 144 atoms whose images lie 10.1 Å apart. There, at one mean-value k-point, away from Γ, VASP relaxed 16 defect structures with PBEsol, and then, with r²SCAN+rVV10, the best at each charge that the defect held. A relaxation stops, often at its first step in the second functional, once it is predicted to gain under 4 meV more in the first or 8 meV in the second, and that gain is counted. One that runs out of steps may have up to 50 meV left. The size correction (after Kumagai and Oba) uses a static permittivity of 3.9 to 5.3 by axis. Of three sites it is on the one that is lowest at a charge of +1, by 0.26 and 1.13 eV in PBEsol. Its other charges were started only there, and on another site its levels may differ. Of the five sites that N has, only three were calculated.", "Aligned by the mean electrostatic potential, HSE06's valence-band top lies 0.81 eV below r²SCAN+rVV10's, and its conduction-band bottom 0.37 eV above r²SCAN+rVV10's, whose gap is 1.82 eV with the supercell's settings. Unless it is said below, a deep level stays put while those edges move, so its depth changes by that edge's shift.", "It isn't clear whether one of its orbitals shifts with a band edge from r²SCAN to HSE06, which leaves its donor level (between 2.66 and 3.00 eV below the conduction-band bottom) unsettled.", "At a charge of +1, one H atom nearby moves 1.3 Å towards the site, and then has 1 C at 1.08 Å, and two C have formed a bond of 1.37 Å. At a charge of 0, with one unpaired electron and 83% of the atoms' spin on three C and one N, one H atom nearby moves 1.2 Å towards the site, and then has 1 C at 1.08 Å, and two C have formed a bond of 1.38 Å. At a charge of −1, one H atom nearby moves 1.0 Å towards the site, and then has 1 C at 1.09 Å, while 3 other H atoms move 0.5 to 0.6 Å towards the site, and two C have formed a bond of 1.42 Å.", "By these energies the crystal can't form from H₂ and N₂ at 1000 K and 1 bar (−0.71 eV for H and −1.03 eV for N), so, of the growths that its competing phases allow, the one that needs the least of those gases is taken, whether or not it is the best. These energies put the crystal 219 meV per atom above its competing phases of other formulas, so it is taken as level with them, which narrows the chemical potentials' range or fixes them.", "At a charge of −1 the defect can capture a hole from the valence-band top, which frees 2.17 eV. The atoms then move, by 2.8 amu^½ Å in mass-weighted distance, and give 0.44 eV to phonons, so the emission peaks at 1.73 eV. Of that relaxation, 0.06 eV is the correction for the cell's size, mostly for the ions' polarisation beyond it. The motion and its forces are only those within the cell. By the forces that set off that motion, the phonons' mean energy is 113 meV, and so the Huang–Rhys factor is 3.9. That makes the band 0.53 eV wide at half its height in the cold, and 0.53 eV at 300 K. The two states' parabolas cross 1.7 eV up, which is the classical barrier to capture without light. Any error in HSE06's gap passes into these energies. Stiff modes rule the phonons' mean energy, and far softer ones the atoms' motion, so that Huang–Rhys factor can't be trusted. In our tests in GaN, this method's emission peaks were 0.15 to 0.9 eV too low.", "The energy at a charge of +1 turns on whether one of its orbitals shifts with a band edge from r²SCAN to HSE06, so neither that nor its levels are settled. Whether a charge more positive than 0 is stable isn't known, since that turns on an energy that this method can't give.", "These numbers aren't settled, and are only for information. With the Fermi level at the valence-band top, the formation energy came out at 1.02 eV at a charge of +1. Counted from the valence-band top, the runs put the level (+1/0) at 0.34 eV.", "No growth is in equilibrium with so unstable a crystal. Its own atoms' chemical potentials are on average 0.22 eV higher than those that are used, and one element's may be many times that, which would shift the formation energies, but not the levels.", "Only the nearest neighbours are listed, so longer bonds may be left out. HSE06 often makes so wide a gap too narrow, by a few tenths of an eV or, in the widest, by over 2 eV, so levels may lie further from one edge or both than is given, and one just inside the true gap may be missed. The edges' error also passes into the formation energies of charged states, and of those with a shallow or localised carrier.", "The remaining notes are on the crystal's structure and ground state.", "Its volume ends 7% smaller and its cell's c ends 7% shorter than in the measured structure from which it began."]}, "run_times": {"this_property": ["Our DFT code, r²SCAN single point, 2 runs (72 atoms): 12 s (12 k-points) and 21 s (48 k-points) on 16 vCPUs (AMD EPYC).", "Our DFT code, r²SCAN single point with band energies, 4 runs (72 atoms): from 20 s (12 k-points, bands at 29 k-points) to 31 s (12 k-points, bands at 40 k-points) on 16 vCPUs, summing to 1.8 min.", "Our DFT code, HSE06 single point with band energies (72 atoms, 12 k-points, bands at 2 k-points): 4.9 min on 32 vCPUs (Intel Xeon).", "Our DFT code, r²SCAN DFPT Γ-point phonons, permittivity and Born charges with their ground state (72 atoms, 24 k-points, further k-points of its own for the field's response): 14 min on 16 vCPUs (Intel Xeon).", "pydefect, finite-size charge corrections, 16 runs: 2 to 4 s each on 4 vCPUs, summing to 42 s.", "Its runs, timed or not, include those on the perfect crystal, and any on an element, but not those behind its hull of competing phases."]}}